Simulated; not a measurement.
{"formula": "SrLa2Mn3O9", "space_group": "P-3c1", "property": "orbital make-up of the electronic states", "method": {"name": "r²SCAN+U (U = 1.7 eV on Mn), with Löwdin's projections of the states", "program": "our DFT code", "known_error": "In our tests on eleven compounds of Cr to Ni, VASP's U, which acts on other orbitals than our DFT code's, gave the d states 1 to 9 points more of the valence edge, in one made the lowest empty state another band's, and moved the d states' centre up by up to 0.4 eV and the anion's p down by up to 0.6 in the five where those were compared, while another choice of orbitals often changes a share by 10 to 60% of itself."}, "notes": ["Our DFT code projects the states on free atoms' orbitals, made orthogonal by Löwdin's method, and our own script averages over energy, so counts and shares are approximate.", "A shell's centre is the mean energy of the middle 80% of its filled states, over all its element's atoms, and its marks are the means around their 10% and 90% points. Its count includes its share of the bonds, so a formally empty shell has one too.", "What a shell has below the lowest energy that is counted, as in the 2s bands of N, O and F, is left out, so its count can be short.", "Energies are from the Fermi level, and states are counted down to −12 eV. A shell may have gaps between its marks, so its centre is a mean and needn't be a level. Weight in a distant band can pull a mark far out, and the centre too.", "The U lowers the filled states of the shell that it acts on and raises the empty ones, so these figures depend on its size.", "Densities of states are of both spins, and are converged to about 5%, except beside narrow peaks and in dips. Those at the Fermi level are averaged over about 0.1 eV, so beside a steep edge they take in its tail.", "The rest of the states lies in shells that aren't named, such as most elements' outer s, or in no orbital, as between the atoms. Most metals' empty p shells aren't projected on, so their neighbours' counts and shares take in part of that weight.", "The empty d shell of Sr is projected on for the shares, and not for the counts.", "The d shells of Sr and La are wide enough to take in part of the neighbours' states, so their weight in the filled states and at the Fermi level can be too high.", "The f shell of La is empty in the free atom, so its count is mixed in from other states, and its weight in the filled states and at the Fermi level depends much on the projection.", "The remaining notes are on the crystal's structure and ground state.", "r²SCAN+U can choose the wrong magnetic order, or give one to a crystal that really has none."], "caution": "The crystal's structure or ground state is in some doubt; see the notes after the results.", "structure": {"cell": {"a": 5.512, "c": 13.348}, "sites": [["Sr", "2a", 0, 0, 0.25], ["La", "4d", "1/3", "2/3", 0.0852], ["Mn", "2b", 0, 0, 0], ["Mn", "4d", "1/3", "2/3", 0.3327], ["O", "6f", 0.4627, 0, 0.25], ["O", "12g", 0.1182, 0.3365, 0.9198]], "relaxed_in": "r²SCAN+U (U = 1.7 eV on Mn)", "starting_structure": "a calculated one from the Alexandria database"}, "values": {"filled_shells": {"La 5d": {"electrons_per_atom": 1.1, "centre_eV": -4.15, "lower_mark_eV": -6.2, "upper_mark_eV": -2.3}, "La 4f": {"electrons_per_atom": 0.2, "centre_eV": -3.25, "lower_mark_eV": -5.6, "upper_mark_eV": -2.0}, "Mn 3d": {"electrons_per_atom": 4.9, "centre_eV": -4.52, "lower_mark_eV": -6.5, "upper_mark_eV": -1.6}, "O 2p": {"electrons_per_atom": 5.0, "centre_eV": -3.81, "lower_mark_eV": -6.2, "upper_mark_eV": -2.0}}, "states_at_the_fermi_level_per_eV_per_atom": 0.072, "mean_states_per_eV_per_atom_in_ranges_from_the_fermi_level": {"−1.5 to 0 eV": 0.089, "−0.3 to 0 eV": 0.079, "0 to 0.3 eV": 0.087, "0 to 1.5 eV": 0.096}, "shares_at_the_fermi_level_percent": {"Mn 3d": 53, "O 2p": 38, "La 5d": 1, "the rest": 8}, "states_at_the_fermi_level_per_eV_per_atom_of_its_element": {"Sr 4d": 0.002, "La 5d": 0.003, "La 4f": 0.001, "Mn 3d": 0.19, "O 2p": 0.046}}, "ground_state": {"method": "r²SCAN+U", "program": "our DFT code", "energy_above_hull_meV_per_atom": 0, "magnetic_order": "ferromagnetic"}, "notes_on_the_results": {"notes": ["Within 1.5 eV of the Fermi level the density of states, per eV and atom and averaged over about 0.1 eV, is highest (0.14) at −0.50 eV. Unaveraged, it is under 0.002, as in a gap or a very light band, from about −1.66 to −1.46 eV.", "The remaining notes are on the crystal's structure and ground state.", "The Mn ions lie on a symmetry axis and, by a rough count from the net moment, may have their d level partly filled, and no run started from a Jahn–Teller distortion that alternates from ion to ion. So r²SCAN+U could have missed a gap that needs such a distortion, or an order of the orbitals or charges.", "The electrons with a U may settle in several states, and this is the lowest that a search found in this cell.", "The crystal comes out as a metal with its U, which suits insulators: a U favours moments, and an order of charges or orbitals that would open a gap can be missed."]}, "run_times": {"this_property": ["Our DFT code, r²SCAN+U single point with density of states, 2 runs (30 atoms, 192 k-points, 980-point k-mesh for the density of states, spin-polarised): 1.9 to 2.1 min each on 16 vCPUs (AMD EPYC).", "Of these, the runs added for the analysis of the shells (methods run: r²SCAN+U) used 34 vCPU-minutes.", "Of these, the runs added for the analysis of the Fermi level (methods run: r²SCAN+U) used 31 vCPU-minutes.", "A calculation may also rest on runs that weren't added for it."]}}